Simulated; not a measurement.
{"formula": "Ba4MnTa3O12", "space_group": "Im-3m", "property": "magnetic ordering temperature, exchange couplings and magnons", "method": {"name": "r²SCAN linear response, with a classical Monte Carlo", "program": "The DFT code and UppASD 6.0.2"}, "notes": ["The spins are turned slightly, with all the electrons free to relax, and the energy is mapped on E = −Σ J e·e over pairs of unit vectors, so a positive J favours parallel spins.", "The response leaves out the U with which the crystal was relaxed.", "The Curie–Weiss temperature is much rougher than an ordering temperature, and can have the wrong sign where couplings compete.", "A coupling's neighbours are the number of such pairs that an atom of its first site has, on average.", "The values leave out spin–orbit coupling.", "The remaining notes are on the crystal's structure and ground state.", "r²SCAN+U can choose the wrong magnetic order, or give one to a crystal that really has none."], "caution": "Some of these results are doubtful; see the notes after them.", "values": {"curie_temperature_K": 204, "mean_field_temperature_K": 237, "curie_weiss_temperature_K": 237, "model_keeps_the_order": true, "magnon_bandwidth_meV": 42, "spin_wave_stiffness_meV_Å2": 399, "exchange_stiffness_pJ_per_m": 2.3, "mean_spins_with_what_they_induce_μB": {"Mn": 4.0}, "chief_couplings": [{"pair": "Mn–Mn", "distance_Å": 7.13, "neighbours": 8, "J_meV": 1.61}, {"pair": "Mn–Mn", "distance_Å": 8.23, "neighbours": 6, "J_meV": 5.81}, {"pair": "Mn–Mn", "distance_Å": 11.64, "neighbours": 12, "J_meV": 1.04}, {"pair": "Mn–Mn", "distance_Å": 13.65, "neighbours": 24, "J_meV": 0.08}]}, "structure": {"cell": {"a": 8.232}, "sites": [["Ba", "8c", 0.25, 0.25, 0.25], ["Mn", "2a", 0, 0, 0], ["Ta", "6b", 0, 0.5, 0.5], ["O", "12d", 0.25, 0, 0.5], ["O", "12e", 0.2637, 0, 0]], "relaxed_in": "r²SCAN+U (U = 1.7 eV on Mn)", "starting_structure": "a calculated one from the Alexandria database"}, "ground_state": {"method": "r²SCAN+U", "program": "dft", "energy_above_hull_meV_per_atom": 42, "magnetic_order": "ferromagnetic"}, "notes_on_the_results": {"notes": ["An oxide or a halide without a gap is often a false metal, whose couplings can be far from the real crystal's.", "In this calculation it is a metal. The moment on Ta (0.20 μB) counts as induced, and not as a spin. Induced moments are by Hirshfeld's partitioning.", "All of one atom's couplings add up to: Mn +61.3 meV. The model fades them out between 12 and 24 Å, and each sum is of the faded ones, though the chief couplings are given whole.", "In the model this order is stable against every small turn, so no spiral, canting or other order lies lower.", "The magnons are from linear spin-wave theory without anisotropy. The higher magnons would be broadened by the electrons' spin flips.", "The response is on a k-mesh of 343 points, with a smearing of 0.1 eV.", "A metal's distant couplings converge slowly. In our test on 142 metals of up to 16 atoms, by the force theorem, a k-mesh 1.5 times as fine, with the couplings faded out by 36 Å, changed the mean-field temperature by a median 1%. It changed those stiffnesses and magnon speeds that we would give as values by a median 3%, and one in ten by over 14%, and it reversed the order's stability against small turns in 9 of the metals.", "The remaining notes are on the crystal's structure and ground state.", "The lowest calculated mixture of competing phases rests on the fitted energy of Mn, with which that metal's compounds are usually off by 0.1 eV for each of its atoms, and seldom by over 0.3. Alloys and other metal-rich compounds of Mn are left out in r²SCAN+U, and one of them might lower the mixture.", "The Mn ions lie on a symmetry axis and, by a rough count from the net moment, may have their d level partly filled. Uniform strains that split it led to no clearly lower state, but no run started from a Jahn–Teller distortion that alternates from ion to ion. So r²SCAN+U could have missed a gap that needs such a distortion, or an order of the orbitals or charges.", "The ground state's Fermi level lies about 0.5 eV above a gap of about 1.1 eV, with 1 electron between them for every 20 atoms.", "The crystal comes out as a metal with its U, which suits insulators: a U favours moments, and an order of charges or orbitals that would open a gap can be missed."]}, "run_times": {"this_property": ["r²SCAN single point (20 atoms, 4×4×4 k-mesh, spin-polarised, light settings): 25 s on 4 vCPUs (Intel Xeon).", "r²SCAN single point with exchange couplings (20 atoms, 7×7×7 k-mesh, spin-polarised): 20 min on 8 vCPUs (Intel Xeon).", "UppASD, classical Heisenberg Monte Carlo temperature scan with the model's ground state and spin waves (1 spin and 90 couplings per cell, supercells of some thousands of spins): 2.8 min on 2 vCPUs (Intel Xeon).", "Together these used 2.9 vCPU-hours."]}}